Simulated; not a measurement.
{"formula": "LaTiTaO6", "space_group": "C2", "property": "band gap under pressure", "method": {"name": "r²SCAN, from cells of slightly less and more volume with the shape and atoms relaxed, at 0 K", "program": "dft", "known_error": "In our tests of r²SCAN on nine mostly stiff crystals without moments, the gap's dE/d ln V was on average 1.0 eV from the measured one and its dE/dP 7 meV per GPa, though a soft crystal's error per GPa can be many times that."}, "notes": ["The slopes leave out spin–orbit coupling, which can change them.", "The remaining notes are on the crystal's structure and ground state.", "In a wide-gap oxide of Ti, V, Nb, Ta, Mo or W, the gap in r²SCAN is typically 0 to 15% below the measured edge of absorption, by our tests."], "caution": "Some of these results are doubtful; see the notes after them.", "structure": {"cell": {"a": 11.226, "b": 8.861, "c": 5.272, "beta": 115.09}, "sites": [["La", "2a", 0, 0, 0], ["La", "2b", 0, 0.3877, 0.5], ["Ti", "4c", 0.2365, 0.6112, 0.2022], ["Ta", "4c", 0.2336, 0.7755, 0.6989], ["O", "4c", 0.1405, 0.1536, 0.4007], ["O", "4c", 0.1411, 0.2347, 0.8997], ["O", "4c", 0.1418, 0.6124, 0.7944], ["O", "4c", 0.1413, 0.7723, 0.2887], ["O", "4c", 0.1412, 0.9398, 0.7733], ["O", "4c", 0.146, 0.4515, 0.2789]], "relaxed_in": "r²SCAN", "starting_structure": "a calculated one from the Materials Project"}, "values": {"gap_slope_with_pressure_meV_per_GPa": 2.3, "gap_slope_with_log_volume_eV": -0.27, "least_direct_gap_slope_with_log_volume_eV": -0.58, "hydrostatic_bulk_modulus_GPa": 118}, "ground_state": {"method": "r²SCAN", "program": "dft", "energy_above_hull_meV_per_atom": 16, "band_gap_eV": 3.93, "band_gap_with_spin_orbit_eV": 3.91, "magnetic_order": "none"}, "notes_on_the_results": {"notes": ["With 2% less and more volume (steps of 0.02 in ln V), and the shape and atoms relaxed, the pressure changes by +2.49 and −2.22 GPa, which is a bulk modulus of 118 GPa. Each 1% of volume changes a by 0.51%, b by 0.28% and c by 0.10%, and the angles too.", "The r²SCAN gap changes by +7 meV when squeezed and by −4 meV when stretched, so dE/d ln V is −0.27 eV and dE/dP is 2.3 meV per GPa.", "The least direct gap changes by +12 meV when squeezed and by −11 meV when stretched, so its dE/d ln V is −0.58 eV and its dE/dP is 4.9 meV per GPa.", "A slope of under 1 eV in the volume is within the method's error, so even its sign is unsure.", "The remaining notes are on the crystal's structure and ground state.", "The crystal lies 16 meV per atom above another structure of this formula, one from the Materials Project in space group Pna2_1."]}, "run_times": {"this_property": ["r²SCAN relaxation in a fixed cell, 9 runs (18 atoms, 175 k-points): from 19 s (4 steps) to 1.8 min (8 steps) on 16 vCPUs, summing to 9.7 min.", "r²SCAN single point with band energies, 3 runs (18 atoms): from 14 s (36 k-points, bands at 62 k-points) to 18 s (45 k-points, bands at 60 k-points) on 16 vCPUs, summing to 49 s.", "Together these used 2.8 vCPU-hours."]}}